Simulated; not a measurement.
{"formula": "C5H7BrO2", "space_group": "P2_12_12_1", "property": "effective masses", "method": {"name": "r²SCAN+rVV10 without spin–orbit coupling or phonons, as the bare bands' conductivity masses, averaged over each edge's carriers at 300 K", "program": "The DFT code and BoltzTraP2 26.3.1"}, "notes": ["A carrier's mass is the harmonic mean over directions.", "The distance to the next band is the least at one k-point, among the states within 0.1 eV of the edge.", "A density-of-states mass gives the effective density of states at 300 K, and can lie under the conductivity mass where a band isn't parabolic.", "Values are capped at 50 mₑ. A heavier mass is only rough, and the interpolation's noise can make it far too light.", "Coordinates of k are in the reciprocal axes of the conventional cell.", "The remaining notes are on the crystal's structure and ground state.", "In a crystal of molecules, the gap in r²SCAN+rVV10 was typically 35 to 45% narrower than by G₀W₀ in our tests."], "caution": "Some of these results are doubtful; see the notes after them.", "structure": {"cell": {"a": 4.182, "b": 11.285, "c": 12.328}, "sites": [["C", "4a", 0.0034, 0.0823, 0.0385], ["C", "4a", 0.012, 0.2384, 0.1624], ["C", "4a", 0.0903, 0.9903, 0.1246], ["C", "4a", 0.1201, 0.1602, 0.2567], ["C", "4a", 0.2407, 0.9566, 0.7213], ["H", "4a", 0.0884, 0.6381, 0.1932], ["H", "4a", 0.1299, 0.4496, 0.3453], ["H", "4a", 0.1423, 0.5415, 0.5246], ["H", "4a", 0.1371, 0.8109, 0.3081], ["H", "4a", 0.207, 0.7944, 0.8084], ["H", "4a", 0.2204, 0.1194, 0.0017], ["H", "4a", 0.2197, 0.2749, 0.1198], ["O", "4a", 0.0267, 0.006, 0.7703], ["O", "4a", 0.1799, 0.6731, 0.4122], ["Br", "4a", 0.17, 0.1385, 0.557]], "relaxed_in": "r²SCAN+rVV10", "starting_structure": "a measured one from the Crystallography Open Database"}, "values": {"electron_mass_mₑ": 8.6, "electron_masses_by_direction_mₑ": {"along a": 4.2, "along c": 16, "along b": 21}, "electron_density_of_states_mass_mₑ": 7.2, "effective_density_of_conduction_states_at_300_K_per_cm3": 4.8e+20, "conduction_bottom_at": "Γ", "distance_to_the_next_conduction_band_eV": 0.0, "hole_mass_mₑ": 4.9, "hole_masses_by_direction_mₑ": {"along a": 3.3, "along b": 3.5, "along c": "over 50"}, "hole_density_of_states_mass_mₑ": 6.8, "effective_density_of_valence_states_at_300_K_per_cm3": 4.5e+20, "valence_top_at": "zone-boundary point k = (0.5, 0, 0)", "distance_to_the_next_valence_band_eV": 0.0}, "ground_state": {"method": "r²SCAN+rVV10", "program": "dft", "energy_above_hull_meV_per_atom": 239, "magnetic_order": "none"}, "notes_on_the_results": {"notes": ["Holes, whose edge lies at the zone-boundary point k = (0.5, 0, 0): 3.30 mₑ along a, 3.46 along b and 57 along c, with a harmonic mean of 4.92. Their density-of-states mass, with all bands and valleys, is 6.85 mₑ. Two bands meet at the edge.", "The remaining notes are on the crystal's structure and ground state.", "Its volume ends 5% smaller than in the measured structure from which it began. The calculation leaves out thermal and zero-point expansion."], "on_the_method": {"known_error": "We have no test on crystals of molecules or on bands as narrow as its electrons' and holes', whose masses depend strongly on the functional, and whose real carriers often hop as small polarons."}}, "run_times": {"this_property": ["r²SCAN+rVV10 single point with band energies, 6 runs (60 atoms, 20 k-points): from 27 s (bands at 1 k-point) to 5.1 min (bands at 320 k-points) on 16 vCPUs (AMD EPYC), summing to 15 min.", "BoltzTraP2, band interpolation and Boltzmann transport (60 atoms, 12 bands, 199 irreducible k-points): 3 s on 4 vCPUs (AMD EPYC).", "Together these used 4.1 vCPU-hours."]}}